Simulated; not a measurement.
{"subject": "Diffusion of one Fe adatom at a B step (with a triangular microfacet) of Au(111)", "series": ["Adatoms at a B step (with a triangular microfacet) of Au(111), in which the adatom changes", "Fe adatoms at a B step (with a triangular microfacet) of metals' close-packed faces, in which the substrate's metal changes"], "substrate": "The cell has Au₉₆ and one adatom, in 11.60 × 13.60 Å at 90°, and is 25.6 Å high. It was cut from the fcc crystal (a = 4.101 Å in r²SCAN+rVV10), with close-packed rows along x, and its lowest 48 atoms are held. The slab is the vicinal (3 3 2) face, whose straight steps have no kinks and lie only five or six rows apart. The clean slab was relaxed in each semilocal method, also from one random shake, which found nothing lower by over 0.02 eV. No other reconstruction was tried, whatever the real face does.", "method": {"r²SCAN+rVV10": "Plane-wave PAW in the DFT code, with a cutoff of 510 eV (the middle of a smooth one), 3 × 3 k-points centred on Γ, Gaussian smearing of 0.15 eV extrapolated to zero, and a dipole correction. Spin is collinear, with a free moment. Each site and saddle is converged to 0.03 eV/Å on DFT's own forces, and each saddle's DFT curvature along its path is negative or nearly zero, unless a doubt says otherwise. Forces had an SCF tolerance of 1e-6 eV an atom, which is looser than the default. Each energy had the default, and the program's search for lower electronic states.", "PBEsol": "Converged in the same way at its own lattice constant (-0.4%), with a cutoff of 420 eV. Its points began at r²SCAN+rVV10's, and it had no search of its own for other sites or paths.", "RPBE": "Converged in the same way at its own lattice constant (+2.4%), with a cutoff of 420 eV. Its points began at r²SCAN+rVV10's, and it had no search of its own for other sites or paths.", "search": "The learned potential PET-OMat-S v1.0.0, corrected to this case's 36 r²SCAN+rVV10 points, proposed the structures. From 19 unlike places it found 7 sites and traced 8 paths between sites, and 3 exchanges with one surface atom, of which DFT followed the lowest if it came within about 0.6 eV of the hops. Every energy here is DFT's, but which sites a saddle joins, and the stability of each point in other directions, rest on that corrected potential.", "left_out": "The energies have no zero-point or thermal part, and no spin–orbit coupling. The cell is neutral, and the surface has no defects but those named."}, "known_errors": ["Against 5 measured barriers along steps, r²SCAN+rVV10's median error is 35% (0.27 eV), and against 10 measured Ehrlich–Schwoebel barriers it is 0.15 eV (120% of their mean size), with 0.68 eV the worst. PBEsol's are 39% and 136%, and RPBE's 30% and 98%. Always guessing the median measured value would err by 18% and 0.05 eV (44%), so both miss our marks. It was noticed afterwards that one measured descent probably counts from a trap at the step's brink. Counted so, r²SCAN+rVV10's median error falls to 0.10 eV (85%), which still misses. Real steps have kinks, at which descent can be easier. On flat faces, mostly of metals, r²SCAN+rVV10's barriers have a median error of 26% against 87 measurements, which misses our mark of 20%.", "Against 26 measured adsorption energies of metal atoms, nearly all on metals, r²SCAN+rVV10's median error is 26% (0.53 eV; always guessing the measured median gives 15%), and it binds too strongly in 21. That misses our mark of 10%.", "A harder search from other starts, begun on another potential, was made for 7 random cases of this sort (1 slower one had not ended, and may do worse). It changed none of 27 barriers by over 0.03 eV, and 1 more had a value in only one of the searches. Rearranged structures are only met by chance, and it met one over 0.1 eV below the usual search's lowest in none of those cases.", "In 4 random cases at steps, one more layer with a finer k-mesh and more vacuum changed barriers by a mean of 0.02 eV (4% of their mean size) and at most 0.05 eV, and adsorption energies by a mean of 0.01 eV (1% or less of their mean size) and at most 0.01 eV. It changed one case's Ehrlich–Schwoebel barriers by more, from +0.09 to -0.06 eV by a hop, and from -0.07 to -0.16 by exchange. Wider terraces weren't tried. "], "meanings": "An adsorption energy is from the clean slab and the free atom, and is negative where the atom binds. The terrace's hop runs along the step, between the first and second rows behind the edge's own. A barrier for descending counts from the lowest site at the brink, or from the terrace's if the brink has none. An Ehrlich–Schwoebel barrier is the descent's saddle less that of the terrace's hop. In an exchange the adatom takes the place of an atom of the edge, and pushes it out to the step's foot. Exchange on the terrace and along the foot isn't covered, though on some (100) faces it is the terrace's easier move.", "energies_eV": {"barrier for hopping on the terrace": {"r²SCAN+rVV10": 0.055, "PBEsol": 0.078, "RPBE": 0.046}, "barrier for hopping along the step's foot": {"r²SCAN+rVV10": 0.415, "PBEsol": 0.418, "RPBE": 0.329}, "barrier for descending by a hop": {"r²SCAN+rVV10": 0.475, "PBEsol": 0.579, "RPBE": 0.459}, "Ehrlich–Schwoebel barrier, by a hop": {"r²SCAN+rVV10": 0.351, "PBEsol": 0.423, "RPBE": 0.327}, "barrier for descending by exchange": {"r²SCAN+rVV10": 0.048, "PBEsol": 0.073, "RPBE": 0.033}, "Ehrlich–Schwoebel barrier, by exchange": {"r²SCAN+rVV10": -0.076, "PBEsol": -0.083, "RPBE": -0.099}, "energy at the step's foot, from the terrace": {"r²SCAN+rVV10": -0.889, "PBEsol": -0.885, "RPBE": -0.704}, "adsorption energy at the step's foot": {"r²SCAN+rVV10": -3.995, "PBEsol": -4.269, "RPBE": -3.112}}, "agreement_between_methods": ["The barrier for hopping along the step's foot spans 0.089 eV among these 3 methods, or 23% of their mean size.", "The adsorption energy at the step's foot spans 1.157 eV among these 3 methods, or 31% of their mean size.", "Of descent by a hop and descent by exchange, descent by exchange is lower in r²SCAN+rVV10, PBEsol and RPBE.", "They agree on the sign of each energy that more than one of them gives."], "rates_per_second": {"about": "At 25, 100, 250 and 400 °C, for crossing one copy of that saddle from the site that its barrier counts from, by transition-state theory with no tunnelling or recrossing. Every method takes r²SCAN+rVV10's prefactors, which treat the adatom alone, on a held slab, as a quantum harmonic oscillator. The prefactors haven't been checked against measurements, and an error of 0.1 eV in a barrier changes a rate 49-fold at 25 °C and 5.6-fold at 400 °C.", "hopping on the terrace": {"prefactor": "2.8e12, 2.8e12, 2.8e12, 2.8e12 (from vibrations of 3.3, 4.0 and 5.9 THz at the site, and 4.8 and 6.0 THz across the saddle)", "note": "The barrier is under 3 kT from 25 °C in r²SCAN+rVV10 and RPBE, and from 100 °C in PBEsol. The motion is then no longer by separate hops, and the rate is only a scale.", "r²SCAN+rVV10": "3.3e11, 5.0e11, 8.2e11, 1.1e12", "PBEsol": "1.3e11, 2.4e11, 4.9e11, 7.2e11", "RPBE": "4.6e11, 6.6e11, 1.0e12, 1.2e12", "fastest_over_slowest": "3.5, 2.7, 2, 1.7"}, "hopping along the step's foot": {"prefactor": "3.2e12, 3.2e12, 3.2e12, 3.2e12 (from vibrations of 3.5, 5.1 and 5.9 THz at the site, and 5.1 and 6.5 THz across the saddle)", "r²SCAN+rVV10": "3.1e5, 7.9e6, 3.2e8, 2.5e9", "PBEsol": "2.8e5, 7.2e6, 3.0e8, 2.4e9", "RPBE": "8.8e6, 1.2e8, 2.2e9, 1.1e10", "fastest_over_slowest": "32, 16, 7.2, 4.6"}, "descending by a hop": {"prefactor": "3.2e12, 3.2e12, 3.2e12, 3.2e12 (from vibrations of 3.7, 3.9 and 6.0 THz at the site, and 4.8 and 5.6 THz across the saddle)", "r²SCAN+rVV10": "3.0e4, 1.2e6, 8.5e7, 8.9e8", "PBEsol": "5.3e2, 4.9e4, 8.5e6, 1.5e8", "RPBE": "5.6e4, 2.0e6, 1.2e8, 1.2e9", "fastest_over_slowest": "1.1e2, 42, 14, 7.9"}, "descending by exchange": {"prefactor": "2.8e12, 2.8e12, 2.8e12, 2.8e12 (assumed to be that for hopping on the terrace, so these rates may be tenfold off or more)", "note": "The barrier is under 3 kT from 25 °C in r²SCAN+rVV10, PBEsol and RPBE. The motion is then no longer by separate hops, and the rate is only a scale.", "r²SCAN+rVV10": "4.3e11, 6.2e11, 9.5e11, 1.2e12", "PBEsol": "1.6e11, 2.9e11, 5.5e11, 7.8e11", "RPBE": "7.7e11, 9.9e11, 1.3e12, 1.6e12", "fastest_over_slowest": "4.7, 3.5, 2.4, 2"}}, "sites_and_saddles_in_r²SCAN+rVV10": {"terrace site": {"nearest_neighbours_A": "2 Au at 2.51, 1 Au at 2.53", "distance_beyond_the_edge's_row_A": -3.09, "height_over_the_edge's_row_A": 1.96, "most_displaced_atom_of_the_slab": "Au, by 0.16 Å", "adatom's_Bader_charge_e": 0.69, "adatom's_Hirshfeld_moment_muB": 3.55, "cell's_moment_muB": 3.7, "change_in_the_work_function_eV": -0.47, "atoms_around_the_adatom_A": "Fe 0.00 0.00 0.00; Au 1.60 1.05 -1.63; Au -1.60 1.05 -1.63; Au 0.00 -1.45 -2.07; Au 0.00 3.35 -1.37; Au -2.92 -1.40 -2.05; Au 2.92 -1.40 -2.05"}, "saddle on the terrace": {"energy_over_the_terrace_site_eV": 0.055, "nearest_neighbours_A": "2 Au at 2.47, 1 Au at 2.68", "distance_beyond_the_edge's_row_A": -3.75, "height_over_the_edge's_row_A": 1.93, "most_displaced_atom_of_the_slab": "Au, by 0.27 Å", "adatom's_Bader_charge_e": 0.7, "adatom's_Hirshfeld_moment_muB": 3.54, "cell's_moment_muB": 3.63, "change_in_the_work_function_eV": -0.44, "adatom's_rough_share_of_the_motion_along_the_path": 0.74, "atoms_around_the_adatom_A": "Fe 0.00 0.00 0.00; Au -1.12 -0.87 -2.02; Au 0.58 1.83 -1.56; Au 1.88 -0.74 -1.77; Au -2.34 1.55 -1.31; Au 0.45 -3.16 -2.32; Au 3.42 1.65 -1.45; Au 0.42 0.54 -4.13"}, "site at the brink": {"energy_over_the_terrace_site_eV": -0.069, "nearest_neighbours_A": "1 Au at 2.50, 2 Au at 2.52", "distance_beyond_the_edge's_row_A": -0.67, "height_over_the_edge's_row_A": 1.89, "most_displaced_atom_of_the_slab": "Au, by 0.14 Å", "adatom's_Bader_charge_e": 0.66, "adatom's_Hirshfeld_moment_muB": 3.55, "cell's_moment_muB": 3.66, "change_in_the_work_function_eV": -0.46, "atoms_around_the_adatom_A": "Fe 0.00 0.00 0.00; Au -0.01 -1.50 -2.00; Au 1.55 1.06 -1.68; Au -1.56 1.06 -1.68; Au 2.89 -1.43 -1.96; Au -2.90 -1.43 -1.96"}, "saddle of the descent by a hop": {"energy_over_the_terrace_site_eV": 0.406, "nearest_neighbours_A": "2 Au at 2.46", "distance_beyond_the_edge's_row_A": 1.01, "height_over_the_edge's_row_A": 1.62, "most_displaced_atom_of_the_slab": "Au, by 0.17 Å", "adatom's_Bader_charge_e": 0.61, "adatom's_Hirshfeld_moment_muB": 3.65, "cell's_moment_muB": 3.63, "change_in_the_work_function_eV": -0.43, "adatom's_rough_share_of_the_motion_along_the_path": 0.94, "atoms_around_the_adatom_A": "Fe 0.00 0.00 0.00; Au 1.61 -0.73 -1.71; Au -1.61 -0.73 -1.71; Au 0.00 0.88 -3.51; Au 0.00 -3.08 -2.01; Au 2.92 0.90 -3.61; Au -2.92 0.90 -3.61; Au 2.93 -3.16 -2.01; Au -2.93 -3.16 -2.01"}, "saddle of the descent by exchange": {"energy_over_the_terrace_site_eV": -0.021, "nearest_neighbours_A": "1 Au at 2.43, 1 Au at 2.47, 1 Au at 2.63, 1 Au at 2.80", "distance_beyond_the_edge's_row_A": -0.93, "height_over_the_edge's_row_A": 1.57, "most_displaced_atom_of_the_slab": "Au, by 0.81 Å", "adatom's_Bader_charge_e": 0.75, "adatom's_Hirshfeld_moment_muB": 3.57, "cell's_moment_muB": 3.66, "change_in_the_work_function_eV": -0.33, "adatom's_rough_share_of_the_motion_along_the_path": 0.3, "atoms_around_the_adatom_A": "Fe 0.00 0.00 0.00; Au -0.53 1.99 -1.31; Au 1.16 -1.44 -1.64; Au -1.76 -1.24 -1.51; Au 2.25 1.10 -1.25; Au -3.22 1.17 -1.33; Au -0.38 0.26 -3.79"}, "site at the step's foot": {"energy_over_the_terrace_site_eV": -0.889, "nearest_neighbours_A": "1 Au at 2.49, 4 Au at 2.67", "distance_beyond_the_edge's_row_A": 2.35, "height_over_the_edge's_row_A": -0.28, "most_displaced_atom_of_the_slab": "Au, by 0.44 Å", "adatom's_Bader_charge_e": 0.77, "adatom's_Hirshfeld_moment_muB": 3.43, "cell's_moment_muB": 3.57, "change_in_the_work_function_eV": -0.13, "atoms_around_the_adatom_A": "Fe 0.00 0.00 0.00; Au 0.00 -0.91 -2.32; Au 1.44 -2.24 -0.06; Au -1.44 -2.24 -0.06; Au -1.44 1.69 -1.48; Au 1.44 1.69 -1.48; Au -2.91 -0.69 -1.95; Au 2.91 -0.69 -1.95"}, "saddle along the step's foot": {"energy_over_the_terrace_site_eV": -0.474, "nearest_neighbours_A": "1 Au at 2.49, 1 Au at 2.53, 2 Au at 2.61", "distance_beyond_the_edge's_row_A": 2.21, "height_over_the_edge's_row_A": -0.24, "most_displaced_atom_of_the_slab": "Au, by 0.40 Å", "adatom's_Bader_charge_e": 0.77, "adatom's_Hirshfeld_moment_muB": 3.48, "cell's_moment_muB": 3.58, "change_in_the_work_function_eV": -0.14, "adatom's_rough_share_of_the_motion_along_the_path": 0.68, "atoms_around_the_adatom_A": "Fe 0.00 0.00 0.00; Au 0.00 -2.48 0.15; Au 0.00 1.91 -1.65; Au -1.48 -0.66 -2.04; Au 1.48 -0.66 -2.04; Au 2.84 -2.26 -0.10; Au -2.84 -2.26 -0.10; Au -2.90 1.81 -1.63; Au 2.90 1.81 -1.63; Au 0.00 -3.20 -2.61"}}, "clean_surface": {"work_function_eV": {"r²SCAN+rVV10": 5.19, "PBEsol": 5.21, "RPBE": 4.96}}, "free_atom": {"moment_muB": {"r²SCAN+rVV10": 4.0, "PBEsol": 4.0, "RPBE": 4.0}}, "run_times": ["r²SCAN+rVV10 relaxation of a bulk metal in the DFT code (1 atoms): 8 s on 8 vCPUs (AMD EPYC).", "r²SCAN+rVV10 relaxation of a clean slab (96 atoms): 1,033 s on 16 vCPUs (Intel Xeon).", "search for sites and paths on the learned potential PET-OMat-S v1.0.0 (97 atoms): 434 s on 8 vCPUs (AMD EPYC).", "r²SCAN+rVV10 single points that steer the search in the DFT code, 10 runs (97 atoms): 23 to 42 s each on one H100.", "search for sites and paths on the learned potential PET-OMat-S v1.0.0, corrected to the DFT points so far, 2 runs (97 atoms): 381 to 424 s each on 8 vCPUs (Intel Xeon).", "r²SCAN+rVV10 points that settle a minimum, and its search for lower states, in the DFT code, 3 runs (97 atoms): 53 to 58 s each on one H100.", "r²SCAN+rVV10 points that settle a saddle, and its search for lower states, in the DFT code, 4 runs (97 atoms): 73 to 111 s each on one H100.", "r²SCAN+rVV10 single point of a clean slab, with the search for lower states, in the DFT code (96 atoms): 1,977 s on 16 vCPUs (Intel Xeon 6975P-C).", "r²SCAN+rVV10 states of a free atom in the DFT code (1 atoms): 74 s on 8 vCPUs (AMD EPYC).", "r²SCAN+rVV10 single points for the adatom's vibrations in the DFT code, 6 runs (97 atoms): 74 to 109 s each on one H100.", "PBEsol relaxation of a bulk metal in the DFT code (1 atoms): 7 s on 8 vCPUs (AMD EPYC).", "PBEsol relaxation of a clean slab, 2 runs (96 atoms): 101 to 1,015 s each on 16 vCPUs (Intel Xeon, Intel Xeon 6975P-C).", "PBEsol single point of a clean slab, with the search for lower states, in the DFT code (96 atoms): 1,478 s on 16 vCPUs (Intel Xeon).", "PBEsol states of a free atom in the DFT code (1 atoms): 20 s on 8 vCPUs (AMD EPYC).", "PBEsol points that settle a minimum, and its search for lower states, in the DFT code, 3 runs (97 atoms): 34 to 39 s each on one H100.", "PBEsol points that settle a saddle, and its search for lower states, in the DFT code, 4 runs (97 atoms): 53 to 64 s each on one H100.", "RPBE relaxation of a bulk metal in the DFT code (1 atoms): 7 s on 8 vCPUs (AMD EPYC).", "RPBE relaxation of a clean slab, 2 runs (96 atoms): 78 to 1,030 s each on 16 vCPUs (AMD EPYC, Intel Xeon Platinum 8488C).", "RPBE single point of a clean slab, with the search for lower states, in the DFT code (96 atoms): 596 s on 16 vCPUs (Intel Xeon).", "RPBE states of a free atom in the DFT code (1 atoms): 76 s on 8 vCPUs (AMD EPYC).", "RPBE points that settle a minimum, and its search for lower states, in the DFT code, 3 runs (97 atoms): 37 to 42 s each on one H100.", "RPBE points that settle a saddle, and its search for lower states, in the DFT code, 4 runs (97 atoms): 54 to 77 s each on one H100."]}